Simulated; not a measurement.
{"material": "β-Al₁.₅In₀.₅O₃/β-Ga₂O₃ on β-Ga₂O₃(−201)", "family": "junctions of β-Ga₂O₃'s alloys", "design": {"substrate": "beta-Ga2O3", "face": "-201", "first": "beta-Al1.5In0.5O3", "second": "beta-Ga2O3"}, "junction": "β-Al₁.₅In₀.₅O₃/β-Ga₂O₃ on β-Ga₂O₃(−201)", "structure": "β-gallia", "substrate": "β-Ga₂O₃", "face": "(−201)", "method": {"program": "dft", "version": "0.2.0 for most permittivities and relaxations of superlattices", "settings": "PAW at 520 eV. Each layer is relaxed in r²SCAN as a strained bulk crystal. Its band edges are those of a dielectric-dependent hybrid, which is PBE0 with its share of exact exchange set once to the inverse of the layer's electronic permittivity in r²SCAN. r²SCAN adds the shifts from a finer k-mesh and from spin–orbit coupling. The potentials at the atoms of an r²SCAN superlattice line up the two layers, whose middles are held while the interfaces relax, and the barriers are the mean of its two interfaces'."}, "check_against_measurements": {"summary": "The barrier for electrons was compared with 10 measured junctions of β-(Al,Ga)₂O₃ on β-Ga₂O₃ (Bhuiyan et al., 2020, 2021 and 2023; Wakabayashi et al., 2018), each a valence offset from photoemission plus measured gaps, with up to 52% Al, which was rounded to eighths. Its mean error was 0.07 eV in a value and 0.12 eV in a change between two junctions, but nine of the ten come from one laboratory and are uncertain by 0.15 to 0.2 eV, and four are on (100), which isn't offered here since its calculated value depends by up to 0.2 eV on where the alloy's cell is cut. The barrier for holes, on which the type of alignment rests, failed its check, and the face's effect, alloys with In or more Al, other substrates and the gaps are unchecked.", "properties": {"barrier for electrons": {"bar": "met", "least_change_taken_as_resolved": "0.2 eV"}}, "failed": {"barrier for holes": "an error in a change of 0.133 eV, against a bar of 0.06 and 0.125 for predicting no change"}}, "warnings": "An alloy is one small ordered cell, the interfaces are undoped, and the atoms don't vibrate. Whether a layer could be grown, or would relax its strain, separate or take another structure, is untested.", "definitions": "The barrier for electrons is the second layer's conduction edge less the first's, and that for holes is the first's valence edge less the second's. Of the four methods, the last is the result, and the only one that the check against measurements speaks of. The substrate only sets the lattice in the plane. Strain is positive under tension, against a lattice that in an alloy is interpolated linearly between calculated ones.", "barriers_from_the_first_layer_into_the_second_eV": {"r²SCAN": {"electrons": -0.975, "holes": 0.309}, "HSE06": {"electrons": -0.848, "holes": 0.274}, "dielectric-dependent hybrid": {"electrons": -1.009, "holes": -0.047}, "that hybrid with spin–orbit coupling": {"electrons": -1.009, "holes": -0.047}}, "calculated_alignment": "between straddling and staggered, as one barrier is under 0.1 eV", "layers": [{"material": "β-Al₁.₅In₀.₅O₃", "is_an_ordered_model_of_an_alloy": true, "strains_along_the_cell_vectors_in_the_plane_percent": [-0.7, 0.13], "principal_strains_in_the_plane_percent": [-0.7, 0.13], "strain_along_the_growth_percent": 0.64, "mean_bonds_A": {"In–O": 2.135, "Al–O": 1.966, "Al–O in tetrahedra": 1.773}, "electronic_permittivity_r2scan": 3.22, "share_of_exact_exchange": 0.311, "orbitals_of_the_edges_r2scan": {"valence": {"O 2p": 0.969, "Al 3p": 0.02}, "conduction": {"O 2s": 0.283, "O 2p": 0.094, "In 5s": 0.316, "In 5p": 0.022, "Al 3s": 0.277, "Al 3p": 0.008}}, "gap_eV": {"r²SCAN": 3.689, "HSE06": 4.748, "dielectric-dependent hybrid": 6.105, "that hybrid with spin–orbit coupling": 6.107}, "structure_before_relaxing_A": {"symbols": ["O", "O", "O", "O", "O", "O", "O", "O", "O", "O", "O", "O", "In", "Al", "In", "Al", "Al", "Al", "Al", "Al"], "cell": [[14.736743, 0.0, 0.0], [0.0, 3.039, 0.0], [3.419624, 0.0, 4.662337]], "positions": [[3.291515, 0.0, 1.011727], [10.659887, 1.5195, 1.011727], [13.057498, 0.0, 1.025714], [5.689126, 1.5195, 1.025714], [8.215625, 0.0, 1.235519], [15.583997, 1.5195, 1.235519], [9.940742, 0.0, 3.426818], [2.57237, 1.5195, 3.426818], [5.098869, 0.0, 3.636623], [12.467241, 1.5195, 3.636623], [14.864852, 0.0, 3.65061], [7.496481, 1.5195, 3.65061], [5.031011, 0.0, 0.027974], [12.399382, 1.5195, 0.027974], [13.125357, 0.0, 4.634363], [5.756985, 1.5195, 4.634363], [14.726992, 0.0, 1.795], [7.35862, 1.5195, 1.795], [3.429376, 0.0, 2.867337], [10.797747, 1.5195, 2.867337]]}, "structure_after_relaxing_A": {"symbols": ["O", "O", "O", "O", "O", "O", "O", "O", "O", "O", "O", "O", "In", "Al", "In", "Al", "Al", "Al", "Al", "Al"], "cell": [[14.736743, 0.0, 0.0], [0.0, 3.039, 0.0], [3.430259, 0.0, 4.684095]], "positions": [[3.108828, -0.0, 1.102677], [10.919621, 1.5195, 1.043798], [13.232139, 0.0, 0.911394], [5.725048, 1.5195, 1.155835], [8.078331, -0.0, 1.393071], [15.531654, 1.5195, 1.266395], [10.088671, 0.0, 3.291024], [2.635349, 1.5195, 3.4177], [4.934863, -0.0, 3.772701], [12.441954, 1.5195, 3.52826], [15.058174, 0.0, 3.581418], [7.247382, 1.5195, 3.640297], [4.973651, -0.0, -0.023562], [12.570329, 1.5195, -0.033786], [13.193351, 0.0, 4.707657], [5.596673, 1.5195, 4.717881], [14.787523, 0.0, 1.78316], [7.28873, 1.5195, 1.870573], [3.379479, -0.0, 2.900934], [10.878273, 1.5195, 2.813522]]}}, {"material": "β-Ga₂O₃", "is_an_ordered_model_of_an_alloy": false, "strains_along_the_cell_vectors_in_the_plane_percent": [0.0, 0.0], "principal_strains_in_the_plane_percent": [0.0, 0.0], "strain_along_the_growth_percent": -0.01, "mean_bonds_A": {"Ga–O": 1.998, "Ga–O in tetrahedra": 1.844}, "electronic_permittivity_r2scan": 3.77, "share_of_exact_exchange": 0.265, "orbitals_of_the_edges_r2scan": {"valence": {"O 2p": 0.986, "Ga 4p": 0.005, "Ga 3d": 0.007}, "conduction": {"O 2s": 0.318, "O 2p": 0.009, "Ga 4s": 0.66, "Ga 4p": 0.012}}, "gap_eV": {"r²SCAN": 3.023, "HSE06": 4.173, "dielectric-dependent hybrid": 5.05, "that hybrid with spin–orbit coupling": 5.05}, "structure_before_relaxing_A": {"symbols": ["O", "O", "O", "O", "O", "O", "O", "O", "O", "O", "O", "O", "Ga", "Ga", "Ga", "Ga", "Ga", "Ga", "Ga", "Ga"], "cell": [[14.736743, 0.0, 0.0], [0.0, 3.039, 0.0], [3.426622, 0.0, 4.690708]], "positions": [[3.293034, 0.0, 1.017884], [10.661405, 1.5195, 1.017884], [13.059038, 0.0, 1.031956], [5.690666, 1.5195, 1.031956], [8.21748, 0.0, 1.243038], [15.585851, 1.5195, 1.243038], [9.945886, 0.0, 3.44767], [2.577514, 1.5195, 3.44767], [5.104328, 0.0, 3.658752], [12.4727, 1.5195, 3.658752], [14.870332, 0.0, 3.672824], [7.50196, 1.5195, 3.672824], [5.031053, 0.0, 0.028144], [12.399424, 1.5195, 0.028144], [13.132313, 0.0, 4.662564], [5.763942, 1.5195, 4.662564], [14.729686, 0.0, 1.805923], [7.361314, 1.5195, 1.805923], [3.43368, 0.0, 2.884785], [10.802051, 1.5195, 2.884785]]}, "structure_after_relaxing_A": {"symbols": ["O", "O", "O", "O", "O", "O", "O", "O", "O", "O", "O", "O", "Ga", "Ga", "Ga", "Ga", "Ga", "Ga", "Ga", "Ga"], "cell": [[14.736743, 0.0, 0.0], [0.0, 3.039, 0.0], [3.426225, 0.0, 4.690446]], "positions": [[3.297421, 0.0, 1.017088], [10.665793, 1.5195, 1.017088], [13.067988, 0.0, 1.028597], [5.699616, 1.5195, 1.028597], [8.21696, 0.0, 1.236685], [15.585331, 1.5195, 1.236685], [9.946008, 0.0, 3.453761], [2.577637, 1.5195, 3.453761], [5.09498, 0.0, 3.661849], [12.463352, 1.5195, 3.661849], [14.865547, 0.0, 3.673358], [7.497175, 1.5195, 3.673358], [5.039426, 0.0, 0.014017], [12.407798, 1.5195, 0.014017], [13.123541, 0.0, 4.676429], [5.75517, 1.5195, 4.676429], [14.726074, 0.0, 1.811683], [7.357702, 1.5195, 1.811683], [3.436894, 0.0, 2.878763], [10.805266, 1.5195, 2.878763]]}}], "superlattice": {"thicknesses_A": {"β-Al₁.₅In₀.₅O₃": 14.1, "β-Ga₂O₃": 14.1}, "atoms_held": [1, 4, 7, 10, 13, 16, 19, 22, 25, 28, 31, 34, 37, 40, 43, 46, 49, 52, 55, 58, 61, 64, 67, 70, 73, 76, 79, 82, 85, 88, 91, 94, 97, 100, 103, 106, 109, 112, 115, 118], "structure_before_relaxing_A": {"symbols": ["O", "O", "O", "O", "O", "O", "O", "O", "O", "O", "O", "O", "O", "O", "O", "O", "O", "O", "O", "O", "O", "O", "O", "O", "O", "O", "O", "O", "O", "O", "O", "O", "O", "O", "O", "O", "In", "In", "In", "Al", "Al", "Al", "In", "In", "In", "Al", "Al", "Al", "Al", "Al", "Al", "Al", "Al", "Al", "Al", "Al", "Al", "Al", "Al", "Al", "O", "O", "O", "O", "O", "O", "O", "O", "O", "O", "O", "O", "O", "O", "O", "O", "O", "O", "O", "O", "O", "O", "O", "O", "O", "O", "O", "O", "O", "O", "O", "O", "O", "O", "O", "O", "Ga", "Ga", "Ga", "Ga", "Ga", "Ga", "Ga", "Ga", "Ga", "Ga", "Ga", "Ga", "Ga", "Ga", "Ga", "Ga", "Ga", "Ga", "Ga", "Ga", "Ga", "Ga", "Ga", "Ga"], "cell": [[14.736743, 0.0, 0.0], [0.0, 3.039, 0.0], [5.832709, 0.0, 28.123623]], "positions": [[3.108828, 0.0, 1.102677], [6.539087, 0.0, 5.786772], [9.969346, 0.0, 10.470867], [10.919621, 1.5195, 1.043798], [14.34988, 1.5195, 5.727893], [3.043396, 1.5195, 10.411988], [13.232139, 0.0, 0.911394], [1.925655, 0.0, 5.595489], [5.355914, 0.0, 10.279584], [5.725048, 1.5195, 1.155835], [9.155307, 1.5195, 5.83993], [12.585566, 1.5195, 10.524025], [8.078331, 0.0, 1.393071], [11.50859, 0.0, 6.077166], [14.938849, 0.0, 10.761261], [0.794911, 1.5195, 1.266395], [4.22517, 1.5195, 5.95049], [7.655429, 1.5195, 10.634585], [10.088671, 0.0, 3.291024], [13.51893, 0.0, 7.975119], [16.949189, 0.0, 12.659214], [2.635349, 1.5195, 3.4177], [6.065608, 1.5195, 8.101795], [9.495867, 1.5195, 12.78589], [4.934863, 0.0, 3.772701], [8.365122, 0.0, 8.456796], [11.795381, 0.0, 13.140891], [12.441954, 1.5195, 3.52826], [15.872213, 1.5195, 8.212355], [4.565729, 1.5195, 12.89645], [15.058174, 0.0, 3.581418], [3.75169, 0.0, 8.265513], [7.181949, 0.0, 12.949608], [7.247382, 1.5195, 3.640297], [10.677641, 1.5195, 8.324392], [14.1079, 1.5195, 13.008487], [10.80636, 0.0, 28.100061], [8.40391, 0.0, 4.660533], [11.834169, 0.0, 9.344628], [18.403038, 1.5195, 28.089837], [1.263845, 1.5195, 4.650309], [4.694104, 1.5195, 9.334404], [13.193351, 0.0, 4.707657], [16.62361, 0.0, 9.391752], [5.317126, 0.0, 14.075847], [5.596673, 1.5195, 4.717881], [9.026932, 1.5195, 9.401976], [12.457191, 1.5195, 14.086071], [14.787523, 0.0, 1.78316], [3.481039, 0.0, 6.467255], [6.911298, 0.0, 11.15135], [7.28873, 1.5195, 1.870573], [10.718989, 1.5195, 6.554668], [14.149248, 1.5195, 11.238763], [3.379479, 0.0, 2.900934], [6.809738, 0.0, 7.585029], [10.239997, 0.0, 12.269124], [10.878273, 1.5195, 2.813522], [14.308532, 1.5195, 7.497617], [3.002048, 1.5195, 12.181712], [13.588198, 0.0, 15.069373], [17.014423, 0.0, 19.759819], [5.703905, 0.0, 24.450265], [6.219827, 1.5195, 15.069373], [9.646052, 1.5195, 19.759819], [13.072277, 1.5195, 24.450265], [8.622022, 0.0, 15.080882], [12.048247, 0.0, 19.771328], [15.474472, 0.0, 24.461774], [15.990393, 1.5195, 15.080882], [4.679875, 1.5195, 19.771328], [8.1061, 1.5195, 24.461774], [3.770994, 0.0, 15.28897], [7.197219, 0.0, 19.979416], [10.623444, 0.0, 24.669862], [11.139365, 1.5195, 15.28897], [14.56559, 1.5195, 19.979416], [17.991815, 1.5195, 24.669862], [5.500042, 0.0, 17.506046], [8.926267, 0.0, 22.196492], [12.352492, 0.0, 26.886938], [12.868414, 1.5195, 17.506046], [16.294639, 1.5195, 22.196492], [19.720864, 1.5195, 26.886938], [15.385757, 0.0, 17.714134], [18.811982, 0.0, 22.40458], [7.501464, 0.0, 27.095026], [8.017386, 1.5195, 17.714134], [11.443611, 1.5195, 22.40458], [14.869836, 1.5195, 27.095026], [10.419581, 0.0, 17.725643], [13.845806, 0.0, 22.416089], [17.272031, 0.0, 27.106535], [17.787952, 1.5195, 17.725643], [6.477434, 1.5195, 22.416089], [9.903659, 1.5195, 27.106535], [15.330203, 0.0, 14.066302], [4.019685, 0.0, 18.756748], [7.44591, 0.0, 23.447194], [7.961832, 1.5195, 14.066302], [11.388057, 1.5195, 18.756748], [14.814282, 1.5195, 23.447194], [8.677575, 0.0, 18.728714], [12.1038, 0.0, 23.41916], [15.530025, 0.0, 28.109606], [16.045947, 1.5195, 18.728714], [19.472172, 1.5195, 23.41916], [8.161654, 1.5195, 28.109606], [10.280108, 0.0, 15.863968], [13.706333, 0.0, 20.554414], [17.132558, 0.0, 25.24486], [17.648479, 1.5195, 15.863968], [6.337961, 1.5195, 20.554414], [9.764186, 1.5195, 25.24486], [13.727671, 0.0, 16.931048], [17.153896, 0.0, 21.621494], [5.843378, 0.0, 26.31194], [6.3593, 1.5195, 16.931048], [9.785525, 1.5195, 21.621494], [13.21175, 1.5195, 26.31194]]}, "structure_after_relaxing_A": {"symbols": ["O", "O", "O", "O", "O", "O", "O", "O", "O", "O", "O", "O", "O", "O", "O", "O", "O", "O", "O", "O", "O", "O", "O", "O", "O", "O", "O", "O", "O", "O", "O", "O", "O", "O", "O", "O", "In", "In", "In", "Al", "Al", "Al", "In", "In", "In", "Al", "Al", "Al", "Al", "Al", "Al", "Al", "Al", "Al", "Al", "Al", "Al", "Al", "Al", "Al", "O", "O", "O", "O", "O", "O", "O", "O", "O", "O", "O", "O", "O", "O", "O", "O", "O", "O", "O", "O", "O", "O", "O", "O", "O", "O", "O", "O", "O", "O", "O", "O", "O", "O", "O", "O", "Ga", "Ga", "Ga", "Ga", "Ga", "Ga", "Ga", "Ga", "Ga", "Ga", "Ga", "Ga", "Ga", "Ga", "Ga", "Ga", "Ga", "Ga", "Ga", "Ga", "Ga", "Ga", "Ga", "Ga"], "cell": [[14.736743, 0.0, 0.0], [0.0, 3.039, 0.0], [5.832709, 0.0, 28.123623]], "positions": [[3.177993, -0.0, 1.145983], [6.539087, 0.0, 5.786772], [9.972458, 0.0, 10.458813], [10.781386, 1.5195, 1.028679], [14.34988, 1.5195, 5.727893], [3.000837, 1.5195, 10.45581], [13.149755, -0.0, 0.97539], [1.925655, 0.0, 5.595489], [5.342326, 0.0, 10.261976], [5.829077, 1.5195, 1.176152], [9.155307, 1.5195, 5.83993], [12.586622, 1.5195, 10.547813], [8.244049, 0.0, 1.319647], [11.50859, 0.0, 6.077166], [14.923054, 0.0, 10.722113], [0.727503, 1.5195, 1.282163], [4.22517, 1.5195, 5.95049], [7.654216, 1.5195, 10.62866], [10.104466, -0.0, 3.330172], [13.51893, 0.0, 7.975119], [16.783471, -0.0, 12.732638], [2.636561, 1.5195, 3.423625], [6.065608, 1.5195, 8.101795], [9.563275, 1.5195, 12.770122], [4.948451, -0.0, 3.790309], [8.365122, 0.0, 8.456796], [11.877766, 0.0, 13.076895], [12.440898, 1.5195, 3.504472], [15.872213, 1.5195, 8.212355], [4.4617, 1.5195, 12.876133], [15.055062, -0.0, 3.593472], [3.75169, 0.0, 8.265513], [7.112784, 0.0, 12.906302], [7.28994, 1.5195, 3.596475], [10.677641, 1.5195, 8.324392], [14.246134, 1.5195, 13.023606], [10.878325, -0.0, 28.134134], [8.40391, 0.0, 4.660533], [11.848793, -0.0, 9.346589], [18.297976, 1.5195, 28.168462], [1.263845, 1.5195, 4.650309], [4.678442, 1.5195, 9.336775], [13.178727, 0.0, 4.705696], [16.62361, 0.0, 9.391752], [5.245161, 0.0, 14.041774], [5.612335, 1.5195, 4.71551], [9.026932, 1.5195, 9.401976], [12.562253, 1.5195, 14.007446], [14.726825, -0.0, 1.812937], [3.481039, 0.0, 6.467255], [6.895007, 0.0, 11.110539], [7.430463, 1.5195, 1.811787], [10.718989, 1.5195, 6.554668], [14.172764, 1.5195, 11.245219], [3.39577, -0.0, 2.941746], [6.809738, 0.0, 7.585029], [10.300695, 0.0, 12.239348], [10.854756, 1.5195, 2.807066], [14.308532, 1.5195, 7.497617], [2.860314, 1.5195, 12.240498], [13.510153, 0.0, 15.020812], [17.014423, 0.0, 19.759819], [5.693249, -0.0, 24.460936], [6.362462, 1.5195, 15.105257], [9.646052, 1.5195, 19.759819], [13.091712, 1.5195, 24.414204], [8.711305, 0.0, 15.008581], [12.048247, 0.0, 19.771328], [15.471746, -0.0, 24.496833], [15.89693, 1.5195, 15.029689], [4.679875, 1.5195, 19.771328], [8.088233, 1.5195, 24.446417], [3.602673, -0.0, 15.369028], [7.197219, 0.0, 19.979416], [10.629279, -0.0, 24.686668], [11.209621, 1.5195, 15.281837], [14.56559, 1.5195, 19.979416], [17.975676, 1.5195, 24.664797], [5.494207, 0.0, 17.48924], [8.926267, 0.0, 22.196492], [12.520813, 0.0, 26.80688], [12.884553, 1.5195, 17.511111], [16.294639, 1.5195, 22.196492], [19.650608, 1.5195, 26.894071], [15.388483, 0.0, 17.679075], [18.811982, 0.0, 22.40458], [7.412181, -0.0, 27.167327], [8.035253, 1.5195, 17.729491], [11.443611, 1.5195, 22.40458], [14.9633, 1.5195, 27.146218], [10.430237, 0.0, 17.714971], [13.845806, 0.0, 22.416089], [17.350076, -0.0, 27.155096], [17.768517, 1.5195, 17.761704], [6.477434, 1.5195, 22.416089], [9.761024, 1.5195, 27.070651], [15.24863, 0.0, 14.020568], [4.019686, 0.0, 18.756748], [7.429683, 0.0, 23.442777], [8.069085, 1.5195, 13.984238], [11.388057, 1.5195, 18.756748], [14.827049, 1.5195, 23.440609], [8.693803, -0.0, 18.733131], [12.103801, 0.0, 23.41916], [15.6116, -0.0, 28.15534], [16.03318, 1.5195, 18.735298], [19.472172, 1.5195, 23.41916], [8.054401, 1.5195, 28.19167], [10.340767, 0.0, 15.840409], [13.706333, 0.0, 20.554414], [17.144425, -0.0, 25.292929], [17.493948, 1.5195, 15.925046], [6.337961, 1.5195, 20.554414], [9.738223, 1.5195, 25.216768], [13.715804, 0.0, 16.882979], [17.153896, 0.0, 21.621494], [5.782719, -0.0, 26.335499], [6.385263, 1.5195, 16.95914], [9.785525, 1.5195, 21.621494], [13.366281, 1.5195, 26.250862]]}}, "run_times": ["r²SCAN relaxation of a strained layer in the DFT code (20 atoms): 45 s on 16 vCPUs (AMD EPYC).", "r²SCAN bands and permittivity of a strained layer in the DFT code (20 atoms): 75 s on 16 vCPUs (AMD EPYC).", "r²SCAN, HSE06, dielectric-dependent hybrid and spin–orbit levels of a strained layer in the DFT code (20 atoms): 57 s on 16 vCPUs (AMD EPYC).", "r²SCAN relaxation of a strained layer in the DFT code (20 atoms): 19 s on 16 vCPUs (AMD EPYC).", "r²SCAN bands and permittivity of a strained layer in the DFT code (20 atoms): 196 s on 16 vCPUs (AMD EPYC).", "r²SCAN, HSE06, dielectric-dependent hybrid and spin–orbit levels of a strained layer in the DFT code (20 atoms): 56 s on 16 vCPUs (Intel Xeon).", "r²SCAN relaxation of the superlattice (120 atoms): 42 s on 16 vCPUs (AMD EPYC)."]}